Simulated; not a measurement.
{"step": "CH2CCC* → CH2C* + C2*", "face": "NiSi(111)", "about": "Part of a network of reactions for the thermal atomic layer deposition of NiSi on itself. The slab was cut from the crystal at rev-vdW-DF2's lattice (a = 5.156, b = 3.364, c = 5.600 Å), and is 8.2 Å thick, with its lowest 57% of atoms held and Ni and Si outermost. In rev-vdW-DF2 it had the lowest surface energy, by only 1 to 3%, of 39 endings of 9 low-index faces that aren't polar, each in its smallest cell, at chemical potentials midway between those of the film's equilibria with its two neighbouring solids. In rev-vdW-DF2's tests of this slab with Cl, CO and an adatom, a finer k-mesh than the energies' moved an energy of adsorption by up to 0.01 eV (0.8%), a wider cell (where the site was the same) by 0.009 eV (0.7%), and more held layers by 0.03 eV (2.3%), where the percentages are of those energies' mean size.", "method": "Plane-wave PAW DFT in our DFT code. rev-vdW-DF2 made the structures and vibrations, from starts that learned potentials proposed, and r²SCAN+rVV10, optB88-vdW and RPBE are single points on those structures. optB88-vdW is close kin to rev-vdW-DF2, so their agreement shows little, and RPBE has no dispersion, so it binds large fragments too weakly. A star marks what is adsorbed. Each fragment is alone in its cell on a clean face, where a film that grows is crowded and rough. Energies are electronic, with no zero-point energy unless they say so. The slab is Ni42Si48, with its lowest 51 atoms held, in a cell of 1.16 nm² by 25 Å, with a dipole correction. Its k-mesh is 2×2 shifted for structures and 3×3 shifted for energies, which are extrapolated from a Gaussian smearing of 0.2 eV. Each energy had a search for lower electronic states. rev-vdW-DF2's also tested for a magnet, and the other methods have spin only where it found one. Wavenumbers are with the slab held still, so by the reduced mass the stretch of a bond to one of its atoms is too low, by up to about half where that atom is much the lighter. Reactants and products are each at their lowest found, and apart, from runs that aren't among those timed here. Atoms count as bonded within 1.22 times the sum of their covalent radii plus 0.1 Å, and hollows of different stacking aren't told apart.", "search": "The learned potential PET-MAD began 18 scans and 40 guesses with the bonds half made, and refined the lowest, which it also tried at 24 other places. Another learned potential climbed from 32 copies of the lowest tops. A second search began from a low pose of CH2CCC* that DFT had relaxed, and DFT also tried pulling that apart. DFT tried 4 of the lowest paths, and a lower one may exist. Moves between sites and conformers are taken to be faster than the step. One calculator jumped between all these structures, which is the likely cause of any warning on its trajectory's energy.", "known_errors": ["Against 15 barriers of small molecules on Ru, Rh, Ir and NiAl, derived from measurements (three are those of functionals that match molecular beams, one of them RPBE), the mean absolute error was 0.41 eV (46% of the mean size) in rev-vdW-DF2, 0.50 (55%) in r²SCAN+rVV10, 0.35 (39%) in optB88-vdW and 0.16 (18%) in RPBE. On average rev-vdW-DF2 put the 7 from the gas 0.56 eV (77%) too low, the 5 splittings on the surface 0.29 eV (31%) too low and the 3 recombinations 0.28 eV (22%) too high. In rev-vdW-DF2, 29 differences between them of over 0.2 eV (0.87 on average) were 58% off, and 86% had the right sign. So rev-vdW-DF2 missed our pass mark (0.2 eV and 25%, with differences under 50% off and 85% right in sign). RPBE met it. Trends between faces are barely tested. No measured case had a halogen, a precursor or a large ligand, or was on Mo or a silicide.", "A random 162 steps were searched again on PET-MAD alone, about three times as hard and from another seed. In rev-vdW-DF2 its top was over 0.1 eV lower (about 14% of a typical barrier) in 24, and that much higher in 11. Only 10 of the lower ones were converged saddles that lead to the products, and those were at most 0.5 eV lower.", "As a test of the program alone, VASP made r²SCAN+rVV10 single points on the same structures for 1099 steps of smaller fragments without spin. Its barriers differed from our DFT code's by a mean 0.004 eV (0.6% of their mean size), and by at most 0.03."], "outcome": "The top is a saddle that was converged on DFT's forces, with a negative curvature along its mode. DFT relaxations from its two sides gave the structures before and after it. Those could stop at 0.05 eV/Å, so either may be a shelf and no true minimum.", "top_above_the_reactants_eV": {"rev-vdW-DF2": 2.04, "r²SCAN+rVV10": 2.25, "optB88-vdW": 1.97, "RPBE": 1.79, "range": "0.46 eV, 23% of their mean size (0.28 eV without RPBE)"}, "reaction_energy_eV": {"rev-vdW-DF2": 0.51, "r²SCAN+rVV10": 0.47, "optB88-vdW": 0.49, "RPBE": 0.43, "range": "0.08 eV, 17% of their mean size (0.04 eV without RPBE)", "signs": "agree"}, "rates": {"about": "By transition-state theory, at kT/h over the highest in free energy of the top and the two sides, with no tunnelling, diffusion or count of equivalent paths. Where two fragments meet, a constant is per site, and is to be multiplied by both coverages. The adsorbate's atoms vibrate harmonically on a rigid slab, with imaginary modes and those under 50 cm⁻¹ raised to that, which understates the entropy of what is loosely bound.", "°C": [200, 300, 400], "forward": {"rev-vdW-DF2_zero_point_change_to_the_top_eV": -0.12, "rev-vdW-DF2_prefactor_over_the_top_at_300_°C_per_s": "5.5e+13", "log10_rate_constant_per_s": {"rev-vdW-DF2": [-6.9, -3.2, -0.6], "r²SCAN+rVV10": [-9.1, -5.0, -2.1], "optB88-vdW": [-6.1, -2.6, 0.0], "RPBE": [-4.2, -1.0, 1.3], "range": [4.9, 4.0, 3.4], "range_without_RPBE": [3.0, 2.4, 2.1]}}, "backward": {"rev-vdW-DF2_zero_point_change_to_the_top_eV": -0.07, "rev-vdW-DF2_prefactor_over_the_top_at_300_°C_per_s": "6.4e+13", "log10_rate_constant_per_s": {"rev-vdW-DF2": [-1.8, 1.0, 3.0], "r²SCAN+rVV10": [-4.6, -1.2, 1.1], "optB88-vdW": [-1.4, 1.4, 3.3], "RPBE": [-0.1, 2.4, 4.2], "range": [4.5, 3.6, 3.1], "range_without_RPBE": [3.2, 2.6, 2.2]}}}, "in_rev-vdW-DF2": {"apart": {"CH2CCC*": "C to 1 Ni and 2 Si; C to 1 Ni and 1 Si (×2); C to 1 Ni", "CH2C*": "C to 1 Ni and 2 Si; C to 1 Si", "C2*": "C to 1 Ni and 2 Si (×2)"}, "along_the_path": {"before": {"eV_against_the_top_on_the_structures_mesh": -1.17, "parting_C2–C3_Å": 1.47, "bonded": "C to 2 Si; C to 1 Ni and 1 Si (×2); C to 1 Ni"}, "top": {"eV_against_the_top_on_the_structures_mesh": 0.0, "parting_C2–C3_Å": 2.08, "bonded": "C to 2 Si; C to 1 Ni and 1 Si (×2)"}, "after": {"eV_against_the_top_on_the_structures_mesh": -0.32, "parting_C2–C3_Å": 2.83, "bonded": "C to 2 Si; C to 1 Ni and 1 Si (×2)"}}, "at_the_top": {"bonds_to_the_slab_Å": {"C1–Si(s)": [1.92, 1.93], "C2–Si(s)": [1.85], "C2–Ni(s)": [2.0], "C3–Si(s)": [1.86], "C3–Ni(s)": [1.98]}, "own_bonds_Å": {"C1–C2": 1.38, "C3–C4": 1.34, "C4–H5": 1.09, "C4–H6": 1.09}, "bader_charge_e": -2.82, "bader_charges_e": {"C1": -1.23, "C2": -0.83, "C3": -0.85, "C4": -0.01, "H5": 0.05, "H6": 0.05}, "work_function_eV": {"clean": 4.92, "with_it": 4.6}, "d_band_centre_of_the_bonded_atoms_when_clean_eV": -2.02, "largest_move_of_a_slab_atom_Å": 0.8, "wavenumbers_cm-1": "321i 107 160 283 331 388 442 458 525 561 643 869 981 1238 1363 1563 3006 3082", "structure_Å": "C1 0.00 0.00 0.50; C2 -0.76 1.15 0.44; C3 -2.55 1.72 1.32; C4 -2.56 1.54 2.65; H5 -2.05 0.70 3.12; H6 -3.08 2.24 3.31; Si(s) -1.02 -1.50 -0.14; Si(s) 1.86 -0.32 0.09; Si(s) -0.27 2.73 -0.39; Ni(s) -2.53 0.48 -0.22; Si(s) -3.05 2.84 -0.07"}}, "notes_on_the_results": {"doubts": ["The top moves an atom of the slab by 0.8 Å, so it doesn't simply lie on the face as that was cut."]}, "run_times": ["a search for a fragment's poses with the learned potential PET-MAD (96 atoms): 426 s on 16 vCPUs (AMD EPYC).", "a search for a step's saddles with the learned potential PET-MAD, 2 runs (96 atoms): 981 to 1,006 s each on 16 vCPUs (AMD EPYC).", "rev-vdW-DF2 search for a saddle and its ends in our DFT code, with the learned potential PET-MAD choosing the steps, 4 runs (96 atoms): 345 to 1,034 s each on 16 vCPUs (AMD EPYC).", "rev-vdW-DF2 relaxation of a slab in our DFT code (90 atoms): 40 s on 16 vCPUs (AMD EPYC).", "rev-vdW-DF2 single point on a slab in our DFT code, with a search for lower electronic states, 3 runs (90 to 96 atoms): 27 to 289 s each on 16 vCPUs (AMD EPYC).", "r²SCAN+rVV10 single point on a slab in our DFT code, with a search for lower electronic states, 2 runs (90 to 96 atoms): 126 to 127 s each on 16 vCPUs (AMD EPYC).", "optB88-vdW single point on a slab in our DFT code, with a search for lower electronic states, 2 runs (90 to 96 atoms): 44 to 63 s each on 16 vCPUs (AMD EPYC).", "RPBE single point on a slab in our DFT code, with a search for lower electronic states, 2 runs (90 to 96 atoms): 29 to 41 s each on 16 vCPUs (AMD EPYC).", "searches for saddles and their ends with a learned potential, and not DFT (96 atoms): 35 s on one shared H100.", "rev-vdW-DF2 force constants of an adsorbate by finite differences in our DFT code (96 atoms): 750 s on 16 vCPUs (AMD EPYC)."]}